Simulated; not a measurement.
{"formula": "BaRh2Ga5", "space_group": "Immm", "property": "electric field gradients and quadrupole couplings", "method": {"name": "r²SCAN", "program": "dft", "known_error": "In our tests on 74 crystals, 83 quadrupole couplings of various elements lay typically 10% from the measured ones, and within 25% four times in five, though small ones can be far off."}, "notes": ["The gradients are for atoms at rest. Vzz is the tensor's principal value of largest size. A coupling is the size of eQVzz/h, for the isotope's tabulated quadrupole moment Q (Stone, IAEA, INDC(NDS)-0833, 2021). A site's number counts its element's sites in the structure's order."], "caution": "Some of these results are doubtful; see the notes after them.", "structure": {"cell": {"a": 4.202, "b": 7.107, "c": 10.602}, "sites": [["Ba", "2a", 0, 0, 0], ["Rh", "4j", 0.5, 0, 0.2781], ["Ga", "2d", 0.5, 0, 0.5], ["Ga", "8l", 0, 0.1926, 0.3349]], "relaxed_in": "r²SCAN", "starting_structure": "a calculated one from the Alexandria database"}, "values": {"sites": {"Ba": {"Vzz_1e21_V_per_m2": 7.1, "asymmetry": 0.23, "isotope": "137Ba", "quadrupole_coupling_size_MHz": 40.5, "highest_NQR_line_MHz": 20.4}, "Rh": {"Vzz_1e21_V_per_m2": 1.62, "asymmetry": 0.27}, "Ga1": {"Vzz_1e21_V_per_m2": -18.7, "asymmetry": 0.2, "Vzz_axis": "along c (towards a neighbouring Rh)", "isotope": "69Ga", "quadrupole_coupling_size_MHz": 77.5, "highest_NQR_line_MHz": 39.0}, "Ga2": {"Vzz_1e21_V_per_m2": 8.42, "asymmetry": 0.41, "Vzz_axis": "along c", "isotope": "69Ga", "quadrupole_coupling_size_MHz": 34.8, "highest_NQR_line_MHz": 17.9}}}, "ground_state": {"method": "r²SCAN", "program": "dft", "energy_above_hull_meV_per_atom": 35, "magnetic_order": "none"}, "notes_on_the_results": {"notes": ["By Löwdin's projections, Ga1's p orbital along the axis of Vzz holds 0.79 electrons, and the two across it 0.56 each on average; Ga2's p orbital along the axis of Vzz holds 0.60 electrons, and the two across it 0.71 each on average. These counts move charge from anions to cations, so they compare only between sites with like neighbours, and to about 0.03 electron. In our tests such counts followed large changes of a gradient, but not always those of about 10%.", "At Ba and Rh, a coarser mesh of k-points may change the gradient by up to a quarter, or by 0.04 × 10²¹ V/m² where it is small."]}, "run_times": {"this_property": ["r²SCAN single point with electric field gradients, 2 runs (8 atoms): 11 s (1,215 k-points) and 21 s (2,560 k-points) on 16 vCPUs (AMD EPYC).", "r²SCAN single point (8 atoms, 576 k-points): 27 s on 4 vCPUs (AMD EPYC).", "Together these used 10 vCPU-minutes."]}}